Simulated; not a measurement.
{"material": "HfO2 with Al on 12.5% of the cation sites and Nb on 12.5% of the cation sites, stress-free", "series": ["Fluorite oxides with 4 Al on cation sites and 4 Nb on cation sites, in a cell of 32 formula units, stress-free: the host changes", "HfO2 with n Al on cation sites and n Nb on cation sites, in a cell of 32 formula units, stress-free: the number n changes", "HfO2 with 4 X on cation sites and 4 Nb on cation sites, in a cell of 32 formula units, stress-free: the element X changes"], "method": "Plane-wave PAW DFT in our DFT code, with static nuclei, in a neutral periodic cell of 32 formula units, Hf24Al4Nb4O64. Structures were searched with the learned potential PET-MAD, which also proposed the steps, and relaxed on r²SCAN+rVV10's forces at the k-point (¼, ¼, ¼). Values in r²SCAN, PBEsol and LDA are each relaxed again in that functional, on its own lattice, and HSE06's are single points on the r²SCAN+rVV10 structures. Energies, gaps and charges are taken on four k-points that include Γ, after a search for lower electronic states, which also tries spin in the main method, and in the others if the gap is narrow. A gap is between the last filled and the first empty level there, a defect's included. The smooth cutoff is centred at 570 eV, or 510 eV in HSE06. The cell's edges are free and its angles held. The polar phase's long axis is a, its polar and spacer layers alternate along b, and its polar axis is c. Space groups are those of the pure oxides. The starting state was tested for a plateau by relaxing its atoms further, towards 0.001 eV/Å, and then its cell if they moved, and any fall of over 0.5 meV per formula unit was kept. The reversed states and any minimum on a route weren't tested so. The cations are in one fixed quasi-random arrangement. Coordinations are Hoppe's effective ones, with their weighted bond lengths. The dopants' and vacancies' sites aren't searched again in the reversed state, so it can differ in energy. Uniform reversal is a climbing elastic band on which the rows of anions along c are held in step, as is the ions' net shift along a and b. The atoms are otherwise free. A barrier is its top over the starting state. That top wasn't tested for a second unstable direction, so a lower way may lie beside it. The polarisation is half the charge that a reversal moves along c, by Berry phases. Those phases, and the images' and the reversed state's energies, are at (¼, ¼, ¼). The steepest slope is the field along c at which the band's own path would run downhill throughout. Nothing is relaxed in a field, so it only estimates the intrinsic coercive field. Real films switch by nuclei and moving walls, at lower fields. The free path holds no atoms, and its barrier depends on the cell's size. It was searched with PET-MAD, on which its way between the saddles rests. The other methods have only the saddle that is highest in the main one.", "known_errors": ["The checks against measurements give mean differences, for r²SCAN+rVV10 unless another method is named. Our marks were set beforehand. A value's is in brackets, and changes between compositions or stresses have to be within 50% of their size, with 80% going the right way.", "The polarisation by the tetragonal route, against spontaneous ones inferred from Y-doped HfO2 films: 12% off on 3 values (mark 20%). This met our marks.", "That polarisation, against √3 times the remanent one of (111) HfO2 films with Ce, Y or Zr: 2.1 times as large on 5 values (mark 20%); the changes are 46% off; 2 of 2 go the right way. This missed our marks. A remanent value counts only the part of a film that is polar and switches.", "The steepest slope of a uniform reversal's energy against its polarisation, on the route where it's least, against the coercive fields along c of (111) HfO2 films with Ce, Y or Zr: 7.7 times as large on 5 values (mark 50%). This missed our marks. Films switch by nuclei and moving walls.", "Barriers have no measured values. Other dopants weren't checked, nor the effects of vacancies or strain.", "VASP's r²SCAN+rVV10 differs by 4% on 22 barriers (of 74 meV per formula unit on average).", "In undoped crystals, on 24 barriers (of 106 meV per formula unit on average), the differences from the RPA are 5% for r²SCAN+rVV10, 7% for r²SCAN, 5% for PBEsol, 9% for LDA and 12% for HSE06.", "The free path is searched twice, the second time harder, and the lower sound one is kept. ", "Our DFT code warns that the Berry phases' mesh is coarse, but 2×2×4 k-points changed 15 polarisations by 0.3% at most.", "Another quasi-random arrangement of the dopants changed 48 uniform barriers by 11% on average, and 37 meV per formula unit at most."], "doubts": ["Some of these results are doubtful; see the notes after them."], "starting_state": {"r²SCAN+rVV10": {"a_b_c_A": [5.28, 4.939, 5.01], "volume_per_cation_site_A3": 32.66, "by_element": {"Al": {"coordination": 5.4, "bond_A": 1.929, "bader_charge_e": 2.6}, "Hf": {"coordination": 6.4, "bond_A": 2.11, "bader_charge_e": 2.73}, "Nb": {"coordination": 5.9, "bond_A": 2.011, "bader_charge_e": 2.88}, "O": {"coordination": 3.1, "bond_A": 2.071, "bader_charge_e": -1.36}}, "mean_anion_shifts_from_fluorite_A": {"tetragonal_along_a": 0.414, "polar_along_c": 0.21, "antipolar_along_c": 0.279}}, "gap_eV": {"r²SCAN+rVV10": 3.48, "HSE06": 4.6}}, "uniform_reversal": {"by the tetragonal structure": {"motion": "The threefold oxygens go back through their fluorite sites, and the same layers end polar.", "barrier_meV_per_formula_unit": {"r²SCAN+rVV10": 23.6, "HSE06": 15.7}, "HSE06_along_the_band": {"about": "The r²SCAN+rVV10 top is image 3, where the start is 0. HSE06 was run on each inner image whose r²SCAN+rVV10 energy over the start is positive and exceeds 80% of HSE06's at that top, and its highest counts as its top. Its own path wasn't relaxed.", "energy_by_image_meV_per_formula_unit": {"2": 10.2, "3": 15.7, "4": 14.0}}, "polarisation_uC_per_cm2": {"r²SCAN+rVV10": 35.6, "PBEsol": 37.7, "LDA": 48.4}, "steepest_slope_as_a_field_there_and_back_MV_per_cm": {"LDA": [22.3, 11.4]}, "reversed_state's_energy_meV_per_formula_unit": {"r²SCAN+rVV10": -10.7, "PBEsol": -8.5, "LDA": -8.4}, "no_field": "In r²SCAN+rVV10 and PBEsol the band takes another way, or is too irregular for one.", "r²SCAN+rVV10": {"tetragonal_minimum": "a distorted one, in which only 25% of the Hf and Zr that could have eight bonds keep them", "anions'_mean_travel_against_the_cations_A": 0.373, "effective_charge_of_an_anion_over_that_travel_e": -1.94, "images": {"charge_switched_uC_per_cm2": [0.0, 9.8, 19.0, 25.1, 31.9, 37.4, 41.5, 41.7, 42.0, 41.3, 45.9, 52.5, 58.1, 54.7, 58.3, 63.3, 71.1], "energy_meV_per_formula_unit": [0.0, 8.6, 20.4, 23.8, 18.3, 5.0, -3.0, 4.5, 8.6, 6.2, 5.1, 0.7, -5.5, -6.5, -6.8, -8.5, -10.7], "largest_force_left_eV_per_A": 0.05}}, "top": {"r²SCAN+rVV10": {"a_b_c_A": [5.321, 4.974, 5.002], "volume_per_cation_site_A3": 33.1, "by_element": {"Al": {"coordination": 4.5, "bond_A": 1.873, "bader_charge_e": 2.59}, "Hf": {"coordination": 5.9, "bond_A": 2.094, "bader_charge_e": 2.73}, "Nb": {"coordination": 5.2, "bond_A": 1.973, "bader_charge_e": 2.87}, "O": {"coordination": 2.8, "bond_A": 2.044, "bader_charge_e": -1.36}}, "mean_anion_shifts_from_fluorite_A": {"tetragonal_along_a": 0.424, "polar_along_c": 0.077, "antipolar_along_c": 0.183}}, "gap_eV": {"r²SCAN+rVV10": 3.55, "HSE06": 4.67}}}, "with the layers changing roles": {"motion": "The spacer layers turn polar as the polar ones turn into spacers. Halfway is the Pbcn structure, or the tetragonal one where the antipolar shift vanishes.", "barrier_meV_per_formula_unit": {"r²SCAN+rVV10": 19.5, "PBEsol": 22.6}, "HSE06_along_the_band": {"about": "The r²SCAN+rVV10 top is image 10, where the start is 0. HSE06 was run on each inner image whose r²SCAN+rVV10 energy over the start is positive and exceeds 80% of HSE06's at that top, and its highest counts as its top. Its own path wasn't relaxed.", "energy_by_image_meV_per_formula_unit": {"1": -2.9, "2": -5.6, "3": -15.0, "4": -29.2, "5": -40.5, "7": -40.4, "8": -27.6, "9": -11.9, "10": -2.7, "11": 2.6, "the band's end": 6.5}}, "polarisation_uC_per_cm2": {"r²SCAN+rVV10": 36.8, "PBEsol": 38.2, "LDA": 47.5}, "steepest_slope_as_a_field_there_and_back_MV_per_cm": {"r²SCAN+rVV10": [9.1, 6.4], "PBEsol": [9.3, 7.1], "LDA": [9.1, 9.4]}, "reversed_state's_energy_meV_per_formula_unit": {"r²SCAN+rVV10": 7.9, "PBEsol": 8.9, "LDA": 10.3}, "antipolar_shift_near_halfway_A": {"r²SCAN+rVV10": 0.37, "PBEsol": 0.38, "LDA": 0.37}, "r²SCAN+rVV10": {"anions'_mean_travel_against_the_cations_A": 0.393, "effective_charge_of_an_anion_over_that_travel_e": -1.91, "images": {"charge_switched_uC_per_cm2": [0.0, 8.4, 16.7, 24.2, 30.5, 34.9, 37.3, 39.9, 44.2, 49.7, 64.8, 73.6], "energy_meV_per_formula_unit": [0.0, 5.0, 11.6, 12.3, 7.0, 1.3, -0.5, 1.7, 9.4, 17.6, 19.8, 13.1, 7.9], "largest_force_left_eV_per_A": 0.04}}, "top": {"r²SCAN+rVV10": {"a_b_c_A": [5.45, 4.921, 5.035], "volume_per_cation_site_A3": 33.76, "by_element": {"Al": {"coordination": 5.5, "bond_A": 1.932, "bader_charge_e": 2.6}, "Hf": {"coordination": 5.8, "bond_A": 2.081, "bader_charge_e": 2.73}, "Nb": {"coordination": 5.4, "bond_A": 1.978, "bader_charge_e": 2.89}, "O": {"coordination": 2.8, "bond_A": 2.045, "bader_charge_e": -1.37}}, "mean_anion_shifts_from_fluorite_A": {"tetragonal_along_a": 0.496, "polar_along_c": -0.088, "antipolar_along_c": 0.314}}, "gap_eV": {"r²SCAN+rVV10": 3.61, "HSE06": 4.72}}}, "across the cation planes": {"motion": "The threefold oxygens go on through a plane of cations, by the Pbcm structure. That moves charge the opposite way to the other two routes.", "barrier_meV_per_formula_unit": {"r²SCAN+rVV10": 156.7, "PBEsol": 151.7, "LDA": 136.0, "HSE06": 193.7}, "polarisation_uC_per_cm2": {"r²SCAN+rVV10": 83.7, "PBEsol": 81.3, "LDA": 77.2}, "steepest_slope_as_a_field_there_and_back_MV_per_cm": {"r²SCAN+rVV10": [15.9, 18.6], "PBEsol": [16.5, 15.2], "LDA": [15.1, 14.4]}, "reversed_state's_energy_meV_per_formula_unit": {"r²SCAN+rVV10": 4.8, "PBEsol": 5.1, "LDA": 3.7}, "r²SCAN+rVV10": {"anions'_mean_travel_against_the_cations_A": 0.844, "effective_charge_of_an_anion_over_that_travel_e": -2.02, "images": {"charge_switched_uC_per_cm2": [0.0, 10.2, 21.3, 38.3, 57.0, 80.8, 106.0, 127.1, 143.7, 157.3, 167.3], "energy_meV_per_formula_unit": [0.0, 12.8, 46.1, 99.4, 138.4, 156.7, 136.0, 96.1, 48.6, 10.7, 4.8], "largest_force_left_eV_per_A": 0.07}}, "top": {"r²SCAN+rVV10": {"a_b_c_A": [5.185, 4.882, 4.964], "volume_per_cation_site_A3": 31.42, "by_element": {"Al": {"coordination": 5.1, "bond_A": 1.93, "bader_charge_e": 2.6}, "Hf": {"coordination": 6.4, "bond_A": 2.116, "bader_charge_e": 2.72}, "Nb": {"coordination": 5.8, "bond_A": 2.008, "bader_charge_e": 2.85}, "O": {"coordination": 3.0, "bond_A": 2.065, "bader_charge_e": -1.36}}, "mean_anion_shifts_from_fluorite_A": {"tetragonal_along_a": 0.358, "polar_along_c": 0.612, "antipolar_along_c": 0.608}}, "gap_eV": {"r²SCAN+rVV10": 3.25, "HSE06": 4.36}}}}, "easiest_uniform_route": {"r²SCAN+rVV10": "with the layers changing roles", "LDA": "by the tetragonal structure"}, "lowest_free_path_found": {"search": "PET-MAD relaxed 14 paths, towards 3 reversed states. The one that was kept, by its r²SCAN+rVV10 top, began as the route by the tetragonal structure, taken as a moving front. It has 2 high summits in PET-MAD, of which r²SCAN+rVV10 refined 1.", "barrier_meV_per_formula_unit": {"r²SCAN+rVV10": 14.0, "PBEsol": 17.2, "HSE06": 5.5}, "PET-MAD": {"deepest_well_on_the_way_under_both_polar_states_meV_per_formula_unit": 29}, "r²SCAN+rVV10": {"barrier_eV_per_cell": 0.45, "barrier_over_the_lowest_uniform_one": 0.72, "rows_of_oxygen_at_the_top": {"under a fifth of the way": 1, "on their way": 7, "over four fifths of the way": 0}}, "top": {"r²SCAN+rVV10": {"a_b_c_A": [5.294, 4.977, 5.015], "volume_per_cation_site_A3": 33.03, "by_element": {"Al": {"coordination": 4.8, "bond_A": 1.88, "bader_charge_e": 2.59}, "Hf": {"coordination": 6.0, "bond_A": 2.099, "bader_charge_e": 2.73}, "Nb": {"coordination": 5.3, "bond_A": 1.971, "bader_charge_e": 2.88}, "O": {"coordination": 2.8, "bond_A": 2.047, "bader_charge_e": -1.37}}, "mean_anion_shifts_from_fluorite_A": {"tetragonal_along_a": 0.414, "polar_along_c": -0.024, "antipolar_along_c": 0.161}}, "gap_eV": {"r²SCAN+rVV10": 3.75, "HSE06": 4.89}}}, "changes": {"from": "HfO2, stress-free", "the barrier to uniform reversal by the tetragonal structure, in meV per formula unit": {"r²SCAN+rVV10": -62.0, "HSE06": -64.5, "methods_agree_on_the_sign": "yes among these, but the polar phase isn't kept in r²SCAN"}, "the barrier to uniform reversal with the layers changing roles, in meV per formula unit": {"methods_agree_on_the_sign": "yes among these, but the polar phase isn't kept in r²SCAN"}, "the barrier to uniform reversal across the cation planes, in meV per formula unit": {"r²SCAN+rVV10": -11.0, "PBEsol": -18.8, "LDA": -30.2, "HSE06": -6.4, "methods_agree_on_the_sign": "yes among these, but the polar phase isn't kept in r²SCAN"}, "the barrier on the lowest free path found, in meV per formula unit": {"r²SCAN+rVV10": -46.9, "PBEsol": -42.8, "methods_agree_on_the_sign": "yes among these, but the polar phase isn't kept in r²SCAN, and there is no value in LDA", "note": "The two paths lead to different reversed states, by different routes, which the methods can rank differently."}, "the polarisation that reverses by the tetragonal structure, in μC/cm²": {"r²SCAN+rVV10": -18.3, "PBEsol": -16.7, "LDA": -8.5, "methods_agree_on_the_sign": "yes among these, but the polar phase isn't kept in r²SCAN"}, "the polarisation that reverses across the cation planes, in μC/cm²": {"r²SCAN+rVV10": 15.5, "PBEsol": 13.6, "LDA": 9.8, "methods_agree_on_the_sign": "yes among these, but the polar phase isn't kept in r²SCAN"}}, "r²SCAN+rVV10_structure_at_the_top_with_the_layers_changing_roles": {"cell_A": [[10.9, 0.0, 0.0], [0.0, 9.842, 0.0], [0.0, 0.0, 10.07]], "fractional_positions": {"Al": "0.0315 0.0017 0.0113; 0.4698 0.2509 0.2802; 0.5438 0.4864 0.5069; 0.7873 0.7607 0.0160", "Hf": "0.0230 0.9963 0.5243; 0.9763 0.2380 0.2593; 0.9797 0.2514 0.7764; 0.0156 0.4960 0.0231; 0.0190 0.5015 0.5150; 0.9685 0.7650 0.2578; 0.9814 0.7657 0.7818; 0.2242 0.9993 0.2662; 0.2329 0.0003 0.7731; 0.2743 0.2569 0.0327; 0.2862 0.2557 0.5162; 0.2178 0.4897 0.7696; 0.2742 0.7522 0.0089; 0.2639 0.7594 0.5230; 0.5100 0.0009 0.0208; 0.5238 0.0028 0.5196; 0.4800 0.2635 0.7751; 0.5227 0.4958 0.0333; 0.4748 0.7536 0.2767; 0.7147 0.9938 0.2657; 0.7268 0.9867 0.7896; 0.7722 0.2476 0.0169; 0.7744 0.2453 0.5143; 0.7748 0.7582 0.5262", "Nb": "0.2225 0.5057 0.2694; 0.4767 0.7362 0.7536; 0.7222 0.5033 0.2643; 0.7269 0.4999 0.7667", "O": "0.1671 0.1116 0.1051; 0.0784 0.1112 0.3639; 0.1809 0.1058 0.6073; 0.0705 0.0959 0.8544; 0.0912 0.3769 0.1703; 0.1771 0.3935 0.4166; 0.0822 0.3769 0.6621; 0.1485 0.3626 0.9145; 0.1733 0.6095 0.1081; 0.0659 0.6070 0.3446; 0.1769 0.6025 0.6035; 0.0707 0.6060 0.8605; 0.0704 0.8955 0.1588; 0.1503 0.8692 0.4062; 0.1021 0.8650 0.6597; 0.1524 0.8723 0.9134; 0.4306 0.1603 0.1185; 0.3274 0.1509 0.3479; 0.4253 0.1399 0.6186; 0.3307 0.1383 0.8754; 0.3369 0.3916 0.1801; 0.4379 0.3640 0.4285; 0.3333 0.3659 0.6783; 0.4045 0.3839 0.9238; 0.4240 0.6479 0.1069; 0.3140 0.6448 0.3530; 0.4355 0.6374 0.5974; 0.3223 0.6434 0.8432; 0.3337 0.8850 0.1482; 0.3981 0.8837 0.4104; 0.3465 0.8733 0.6619; 0.4127 0.8668 0.8992; 0.6725 0.1044 0.1000; 0.5722 0.1226 0.3621; 0.6791 0.0979 0.6080; 0.5751 0.1048 0.8559; 0.5833 0.3733 0.1824; 0.6812 0.3978 0.4224; 0.5830 0.3881 0.6614; 0.6544 0.3780 0.9075; 0.6779 0.6105 0.1079; 0.5693 0.6004 0.3585; 0.6773 0.6046 0.6112; 0.5656 0.6073 0.8528; 0.5675 0.8913 0.1777; 0.6494 0.8677 0.4177; 0.5929 0.8636 0.6740; 0.6665 0.8683 0.9390; 0.9271 0.1382 0.0876; 0.8229 0.1413 0.3465; 0.9288 0.1510 0.6041; 0.8196 0.1524 0.8466; 0.8360 0.3819 0.1660; 0.9249 0.3606 0.4154; 0.8308 0.3845 0.6650; 0.9001 0.3853 0.9107; 0.9194 0.6520 0.0904; 0.8185 0.6344 0.3571; 0.9278 0.6510 0.6079; 0.8090 0.6489 0.8514; 0.8123 0.8536 0.1716; 0.9026 0.8792 0.4145; 0.8489 0.8847 0.6681; 0.9087 0.8849 0.9280"}}, "notes_on_the_results": {"doubts": ["In r²SCAN, the polar phase relaxed to a structure nearer to the Pbcn phase. It ended 0.11 Å rms from the pure Pbcn phase, with 0 atoms over 0.7 Å from its sites, and 0% of the way to the monoclinic phase.", "On the route with the layers changing roles none of HSE06's inner points lies above the end, so it's given no barrier.", "In LDA no saddle was found near the free path's top, so it has no value there.", "In PET-MAD the free path passes through a structure 29 meV per formula unit below both polar states. The barrier that is given counts from the start, and the climb out of that structure is larger.", "On the free path HSE06 has only a point at the r²SCAN+rVV10 top, and is much lower there. Its own top may lie elsewhere on that path and be higher.", "The free path's top lies at 0.06 eV a cell in PET-MAD and 0.45 in r²SCAN+rVV10, where an atom has moved 0.35 Å from the path. So the search is a poor guide here, and it wasn't tested that this saddle still joins the two states."]}, "run_times": ["tighter r²SCAN+rVV10 relaxations of the phases in our DFT code, 14 runs (96 atoms): 58 to 354 s each on 8 vCPUs (AMD EPYC, Intel Xeon).", "one route's r²SCAN+rVV10 relaxations and elastic bands in our DFT code, with starts and steps from PET-MAD, 4 runs (96 atoms): 1,067 to 1,690 s each on 8 vCPUs (AMD EPYC).", "a search for paths with PET-MAD, and its r²SCAN+rVV10 saddles in our DFT code, 2 runs (96 atoms): 663 to 1,688 s each on 16 vCPUs (AMD EPYC).", "r²SCAN+rVV10 single points in our DFT code, with a search for lower electronic states and Bader charges (96 atoms): 1,211 s on 16 vCPUs (AMD EPYC).", "the phases, bands and saddle relaxed again in r²SCAN, in our DFT code, with steps from PET-MAD (96 atoms): 453 s on 8 vCPUs (AMD EPYC).", "tighter r²SCAN relaxations of the phases in our DFT code (96 atoms): 301 s on 8 vCPUs (Intel Xeon).", "r²SCAN single points in our DFT code, with a search for lower electronic states (96 atoms): 223 s on 16 vCPUs (AMD EPYC).", "the phases, bands and saddle relaxed again in PBEsol, in our DFT code, with steps from PET-MAD (96 atoms): 2,446 s on 8 vCPUs (AMD EPYC).", "tighter PBEsol relaxations of the phases in our DFT code (96 atoms): 159 s on 8 vCPUs (AMD EPYC).", "PBEsol single points in our DFT code, with a search for lower electronic states (96 atoms): 128 s on 16 vCPUs (AMD EPYC).", "the phases, bands and saddle relaxed again in LDA, in our DFT code, with steps from PET-MAD (96 atoms): 2,678 s on 8 vCPUs (AMD EPYC).", "tighter LDA relaxations of the phases in our DFT code (96 atoms): 326 s on 8 vCPUs (Intel Xeon).", "LDA single points in our DFT code, with a search for lower electronic states (96 atoms): 95 s on 16 vCPUs (AMD EPYC).", "HSE06 single points in our DFT code, with a search for lower electronic states (96 atoms): 82 s on one H200.", "r²SCAN+rVV10 single points in our DFT code, with a search for lower electronic states and Berry phases (96 atoms): 1,496 s on 16 vCPUs (AMD EPYC).", "PBEsol single points in our DFT code, with a search for lower electronic states and Berry phases (96 atoms): 451 s on 16 vCPUs (AMD EPYC).", "LDA single points in our DFT code, with a search for lower electronic states and Berry phases (96 atoms): 733 s on 16 vCPUs (AMD EPYC).", "r²SCAN+rVV10 single points in our DFT code, with a search for lower electronic states, 2 runs (96 atoms): 195 to 231 s each on 16 vCPUs (AMD EPYC).", "HSE06 single points in our DFT code, with a search for lower electronic states, 3 runs (96 atoms): 16 to 83 s each on one H100."]}